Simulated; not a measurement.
{"material": "amorphous SiO₂/largely crystalline HfO₂ with an oxide layer of 50% Na and 50% Zr", "family": "dipole layers between amorphous silica and largely crystalline hafnia", "design": {"dopant": "Zr", "codopant": "Na", "share": 50}, "added_cations_1e14_per_cm2": {"Na": 3.63, "Zr": 3.63}, "method": "Learned potentials made this structure. NEP89 quenched the two films, and PET-MAD relaxed them, and then, with every mass set to 25 u, melted the middle of the stack at 5000 K, held it at 3200 K for 4.5 ps, cooled it to 1400 K in 9 ps and then to 100 K, and relaxed it. r²SCAN at 500 eV (PAW, Γ point, dipole correction) then relaxed it for up to 12 steps, towards 0.12 eV/Å. Atoms tagged 0 stayed where the potentials put them, and those tagged 2 moved as one body. The undoped stacks' and crystalline oxides' values were calculated beforehand in the DFT code, with the same PAW files. A threshold shift is the vacuum step of a blank, which is the same stack with a layer of HfO₂, less this stack's.", "check_against_measurements": "This method missed its check: for six elements, differences between mean shifts were 0.32 V off, where 0.25 was allowed and predicting no change gives 0.44. That supports a large change's direction, and not its size. The other quantities are unchecked. No measured shift was compared for Na. No measured shift was compared for Zr.", "limits": "There is no silicon channel, gate metal or fixed charge, and the layer was put at the interface by hand. The potentials have no explicit long-range electrostatics. PET-MAD's energies favour large dipoles more than r²SCAN's do, so it probably exaggerates differences between layers. The slab's free faces can set its gap. The melt's height is fixed by an assumed volume for each oxide, which the added thickness mostly repeats.", "note": "This is one small glass. Its step scatters from glass to glass by 0.6 to 1.2 V, depending on the layer, so only the mean of many is a prediction. A state's shares are as the DFT code divides it among the atoms, and another division would give other shares.", "zero_of_the_shifts": "The blank only adds HfO₂ to HfO₂, which should shift nothing, yet its vacuum step lies 0.26 ± 0.05 V from that of the stack with no layer, for an unknown cause. So the zero of these shifts is unsure by about that much, and those from the blank were mostly more negative than the measured ones.", "threshold_shift_of_all_cells_V": {"mean": -0.966, "standard_error": 0.083, "cells": 127, "mean_from_the_stack_with_no_layer": -0.701}, "r2SCAN": {"vacuum_step_hafnia_less_silica_eV": -0.736, "slab_gap_eV": 3.848, "highest_filled_state_shares": {"O": 0.95, "Si": 0.0, "Hf": 0.04, "Zr": 0.0, "Na": 0.0}, "lowest_empty_state_shares": {"O": 0.4, "Si": 0.0, "Hf": 0.58, "Zr": 0.02, "Na": 0.0}, "threshold_shift_V": -0.647, "largest_force_left_eV_per_angstrom": 0.476, "dopants": {"Na": {"effective_coordination_number": 4.73, "oxygen_bond_angstrom": 2.448, "share_of_its_oxygens_on_Si": 0.47, "share_of_its_oxygens_on_Hf": 0.47}, "Zr": {"effective_coordination_number": 4.73, "oxygen_bond_angstrom": 2.05, "share_of_its_oxygens_on_Si": 0.47, "share_of_its_oxygens_on_Hf": 0.41}}, "Si_O_Si_bridges": 42, "oxygens_on_one_Si": 12, "O_O_bonds": 0}, "structure_from_the_learned_potentials": {"cell_angstrom": [10.5, 10.5, 29.0], "elements": "O O O O O O O O Si O Si O O O Si O Si O O Si O Si O O Si Si Si O O O Si O O O Si O Si O O O Si O O O O O O O O Si Si Si Si O Si O O O O Si O O Si O Si O Si O O O Si Si Hf O O Hf Hf O O O O Hf O O O O O Hf O Hf O O O O Hf O O Hf O Hf O Hf O O O O O O Hf O O O O Hf Hf Hf O Hf O O Hf O O O Hf O Hf O O O Hf Hf O O Hf O Hf O O O Hf O Hf O O Zr Zr Zr O O O O Zr Na O Na O O Na O O Na", "tags": "001010101101101100101000000111100101010101101000101000101111001110101011212122221212212111121121211212122211222212112122112122122122112111121211111111111111111111", "positions_angstrom": [[5.346, 7.885, 5.609], [6.791, 5.822, 6.01], [7.202, 0.666, 14.051], [0.037, 2.566, 6.825], [6.583, 9.57, 17.997], [3.437, 4.273, 8.244], [9.295, 0.84, 19.224], [1.665, 0.792, 5.857], [3.853, 8.624, 11.412], [6.918, 1.196, 10.381], [1.586, 2.216, 6.619], [7.484, 4.069, 10.193], [10.362, 8.194, 11.471], [2.336, 8.826, 7.356], [7.364, 10.327, 9.515], [1.728, 3.734, 9.868], [7.77, 0.373, 6.458], [4.191, 5.452, 5.986], [0.902, 2.197, 18.218], [1.474, 7.513, 7.832], [7.678, 2.681, 12.374], [8.383, 5.905, 6.279], [7.542, 0.557, 8.054], [5.347, 9.317, 7.806], [9.937, 8.491, 6.069], [5.214, 8.133, 8.92], [2.143, 9.734, 5.994], [0.338, 3.212, 11.927], [5.089, 8.318, 12.347], [6.471, 8.932, 9.75], [9.275, 9.434, 11.538], [5.153, 6.782, 8.005], [8.458, 3.424, 8.145], [1.543, 1.166, 10.782], [2.932, 2.97, 9.059], [4.061, 7.877, 9.972], [5.375, 6.476, 6.408], [10.114, 0.268, 12.122], [8.534, 5.994, 7.904], [2.384, 8.073, 11.888], [9.028, 3.075, 6.647], [0.988, 9.867, 18.23], [9.878, 4.953, 9.892], [8.937, 9.77, 6.159], [1.121, 5.786, 11.536], [9.098, 7.178, 5.533], [3.725, 9.862, 5.553], [1.899, 6.135, 7.052], [8.826, 9.824, 10.025], [8.52, 4.809, 9.015], [0.09, 0.756, 18.151], [2.922, 4.879, 6.813], [5.168, 9.394, 6.177], [10.449, 7.977, 7.524], [6.155, 4.037, 15.113], [0.84, 8.941, 5.29], [3.437, 1.802, 12.597], [9.37, 2.035, 10.346], [2.683, 4.052, 18.025], [0.098, 1.657, 11.365], [6.382, 10.398, 5.744], [2.355, 1.893, 8.006], [1.183, 7.344, 11.04], [3.888, 2.213, 10.109], [7.862, 2.512, 10.76], [8.192, 1.866, 5.95], [3.125, 1.171, 11.185], [2.261, 3.598, 6.022], [1.48, 7.329, 9.443], [8.988, 4.465, 5.795], [0.62, 4.409, 10.821], [8.005, 2.064, 13.894], [3.917, 2.528, 23.285], [9.181, 8.767, 18.282], [2.628, 4.282, 23.655], [5.286, 7.81, 18.19], [1.251, 4.28, 22.185], [0.129, 9.531, 21.888], [7.909, 6.024, 21.694], [7.904, 9.525, 21.694], [5.071, 3.454, 14.061], [3.914, 9.528, 23.285], [4.519, 7.962, 16.426], [5.382, 6.029, 21.887], [5.068, 7.778, 23.706], [6.72, 4.315, 19.898], [2.655, 9.529, 21.702], [5.106, 3.952, 18.515], [1.641, 6.302, 17.838], [0.468, 4.546, 18.097], [9.607, 1.979, 14.126], [7.873, 7.777, 23.646], [4.642, 1.108, 16.297], [6.843, 5.48, 14.77], [1.251, 7.781, 22.186], [6.981, 7.733, 20.0], [2.623, 0.779, 23.656], [2.482, 9.406, 19.63], [1.389, 7.776, 20.046], [3.919, 6.028, 23.283], [9.682, 7.37, 15.836], [6.502, 4.28, 22.18], [4.3, 2.044, 19.033], [10.314, 7.781, 23.71], [5.07, 4.279, 23.707], [2.625, 7.782, 23.658], [5.349, 4.136, 16.509], [1.296, 4.391, 20.094], [9.162, 9.528, 23.277], [2.659, 6.032, 21.701], [0.132, 2.531, 21.889], [5.378, 9.531, 21.89], [3.925, 4.283, 20.176], [9.164, 2.53, 23.278], [5.453, 0.795, 18.034], [3.387, 9.62, 16.022], [5.065, 0.78, 23.709], [2.496, 2.703, 19.6], [7.872, 0.781, 23.642], [10.312, 0.78, 23.706], [0.337, 7.865, 17.406], [7.068, 6.502, 17.739], [7.875, 4.282, 23.655], [6.72, 2.43, 18.046], [6.495, 0.78, 22.177], [7.906, 2.538, 21.694], [7.946, 9.53, 19.525], [0.134, 6.032, 21.893], [10.316, 4.278, 23.708], [1.802, 0.786, 20.16], [1.249, 0.78, 22.184], [9.164, 6.028, 23.28], [2.068, 0.674, 15.243], [9.744, 6.237, 18.42], [6.498, 7.78, 22.176], [3.912, 7.85, 19.691], [2.888, 5.957, 19.54], [2.279, 3.234, 15.022], [7.038, 8.453, 15.149], [2.657, 2.526, 21.703], [8.082, 5.918, 19.429], [5.379, 2.531, 21.889], [7.991, 2.475, 19.569], [9.179, 3.998, 19.184], [3.727, 10.2, 11.025], [7.792, 6.819, 15.866], [0.535, 2.266, 15.512], [3.672, 1.935, 14.616], [4.592, 5.913, 18.348], [7.437, 3.025, 15.066], [9.993, 0.814, 16.652], [1.742, 8.508, 16.036], [6.275, 9.403, 13.602], [5.154, 3.444, 11.871], [8.038, 9.084, 12.467], [8.213, 10.158, 16.11], [4.419, 10.031, 14.32], [3.866, 9.874, 18.138], [0.859, 9.215, 14.037], [10.402, 3.963, 16.339], [6.747, 0.737, 20.043], [3.233, 5.332, 16.17]]}, "structure_after_r2SCAN": {"cell_angstrom": [10.5, 10.5, 29.0], "elements": "O O O O O O O O Si O Si O O O Si O Si O O Si O Si O O Si Si Si O O O Si O O O Si O Si O O O Si O O O O O O O O Si Si Si Si O Si O O O O Si O O Si O Si O Si O O O Si Si Hf O O Hf Hf O O O O Hf O O O O O Hf O Hf O O O O Hf O O Hf O Hf O Hf O O O O O O Hf O O O O Hf Hf Hf O Hf O O Hf O O O Hf O Hf O O O Hf Hf O O Hf O Hf O O O Hf O Hf O O Zr Zr Zr O O O O Zr Na O Na O O Na O O Na", "tags": "001010101101101100101000000111100101010101101000101000101111001110101011212122221212212111121121211212122211222212112122112122122122112111121211111111111111111111", "positions_angstrom": [[5.346, 7.885, 5.609], [6.791, 5.822, 6.01], [7.277, 0.769, 14.08], [0.037, 2.566, 6.825], [6.497, 10.238, 17.853], [3.437, 4.273, 8.244], [9.094, 1.471, 19.031], [1.665, 0.792, 5.857], [3.85, 8.706, 11.458], [6.9, 1.215, 10.358], [1.586, 2.216, 6.619], [7.449, 4.102, 10.159], [10.35, 8.243, 11.43], [2.336, 8.826, 7.356], [7.373, 10.335, 9.524], [1.724, 3.748, 9.859], [7.77, 0.373, 6.458], [4.191, 5.452, 5.986], [0.693, 2.832, 18.072], [1.474, 7.513, 7.832], [7.498, 2.775, 12.34], [8.383, 5.905, 6.279], [7.542, 0.557, 8.054], [5.347, 9.317, 7.806], [9.937, 8.491, 6.069], [5.214, 8.133, 8.92], [2.143, 9.734, 5.994], [0.359, 3.278, 11.944], [5.068, 8.373, 12.411], [6.509, 8.914, 9.722], [9.272, 9.477, 11.587], [5.153, 6.782, 8.005], [8.458, 3.424, 8.145], [1.543, 1.224, 10.869], [2.932, 2.97, 9.059], [4.075, 7.981, 9.995], [5.375, 6.476, 6.408], [10.086, 0.339, 12.191], [8.534, 5.994, 7.904], [2.391, 8.109, 11.866], [9.028, 3.075, 6.647], [0.773, 10.507, 18.208], [9.874, 4.954, 9.888], [8.937, 9.77, 6.159], [1.113, 5.834, 11.519], [9.098, 7.178, 5.533], [3.725, 9.862, 5.553], [1.899, 6.135, 7.052], [8.836, 9.89, 10.067], [8.52, 4.809, 9.015], [-0.084, 1.389, 18.007], [2.922, 4.879, 6.813], [5.168, 9.394, 6.177], [10.449, 7.977, 7.524], [6.142, 4.46, 15.024], [0.84, 8.941, 5.29], [3.439, 2.122, 12.57], [9.341, 2.095, 10.417], [2.388, 4.67, 17.809], [0.082, 1.716, 11.421], [6.382, 10.398, 5.744], [2.355, 1.893, 8.006], [1.18, 7.4, 11.039], [3.9, 2.226, 10.092], [7.809, 2.542, 10.756], [8.192, 1.866, 5.95], [3.133, 1.289, 11.256], [2.261, 3.598, 6.022], [1.494, 7.345, 9.437], [8.988, 4.465, 5.795], [0.632, 4.452, 10.817], [7.871, 2.25, 13.881], [3.78, 3.233, 23.154], [9.086, 9.074, 18.641], [2.491, 4.986, 23.524], [5.182, 8.413, 18.062], [1.115, 4.985, 22.055], [-0.007, 10.235, 21.758], [7.772, 6.728, 21.564], [7.767, 10.23, 21.563], [5.036, 4.087, 13.883], [3.777, 10.233, 23.155], [4.323, 8.583, 16.377], [5.246, 6.734, 21.757], [4.931, 8.483, 23.576], [6.622, 5.06, 19.785], [2.519, 10.233, 21.572], [5.063, 4.679, 18.381], [1.39, 6.922, 17.764], [0.299, 5.117, 17.898], [9.49, 2.342, 14.034], [7.737, 8.482, 23.516], [4.576, 1.696, 16.067], [7.137, 5.744, 14.863], [1.114, 8.486, 22.056], [6.72, 8.411, 19.901], [2.486, 1.483, 23.526], [2.376, 10.108, 19.494], [1.276, 8.453, 19.902], [3.783, 6.733, 23.152], [9.56, 8.462, 15.777], [6.366, 4.985, 22.05], [4.18, 2.801, 18.743], [10.177, 8.486, 23.58], [4.933, 4.984, 23.577], [2.489, 8.486, 23.528], [5.194, 4.653, 16.34], [1.156, 5.072, 19.951], [9.025, 10.233, 23.147], [2.522, 6.737, 21.571], [-0.005, 3.236, 21.758], [5.241, 10.235, 21.76], [3.775, 4.956, 19.972], [9.027, 3.234, 23.148], [5.364, 1.494, 17.839], [3.328, 10.261, 15.881], [4.929, 1.484, 23.579], [2.38, 3.393, 19.432], [7.736, 1.486, 23.512], [10.176, 1.484, 23.576], [0.225, 8.535, 17.379], [6.823, 7.025, 17.702], [7.738, 4.987, 23.525], [6.656, 3.146, 17.938], [6.358, 1.485, 22.047], [7.769, 3.242, 21.564], [7.745, 10.186, 19.467], [-0.002, 6.736, 21.763], [10.18, 4.983, 23.578], [1.707, 1.492, 20.023], [1.112, 1.485, 22.054], [9.027, 6.732, 23.15], [2.0, 1.333, 15.122], [9.376, 6.717, 17.744], [6.361, 8.485, 22.046], [3.777, 8.516, 19.525], [2.706, 6.645, 19.402], [2.114, 3.9, 14.821], [6.877, 8.578, 15.264], [2.521, 3.231, 21.573], [7.975, 6.644, 19.284], [5.243, 3.235, 21.759], [7.895, 3.164, 19.463], [9.072, 4.736, 19.148], [3.737, 10.31, 11.176], [8.011, 7.14, 15.983], [0.419, 2.836, 15.357], [3.559, 2.668, 14.5], [4.331, 6.55, 18.129], [7.181, 3.187, 15.006], [9.874, 1.314, 16.488], [1.65, 9.205, 16.09], [6.233, 9.515, 13.658], [5.24, 3.78, 11.71], [8.025, 9.143, 12.508], [8.128, 10.393, 16.075], [4.442, 10.304, 14.228], [3.756, 10.638, 18.028], [0.303, 10.068, 14.454], [10.213, 4.521, 16.131], [6.586, 1.466, 19.922], [3.139, 6.061, 16.013]]}, "run_times": ["melt and quench of 2 cells with the learned potential PET-MAD, 64 runs (162 atoms): 2,088 to 6,656 s each on 4 vCPUs (AMD EPYC, Intel Xeon).", "r²SCAN relaxation, 127 runs (162 atoms): 109 to 982 s each on 16 vCPUs (AMD EPYC, Intel Xeon).", "HSE06 single point, 4 runs (162 atoms): 477 to 1,001 s each on 16 vCPUs (AMD EPYC, Intel Xeon)."]}